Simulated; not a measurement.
{"formula": "C20H18", "space_group": "P-1", "property": "electric field gradients and quadrupole couplings", "method": {"name": "r²SCAN+rVV10", "program": "dft", "known_error": "In our tests on 74 crystals, 83 quadrupole couplings of various elements lay typically 10% from the measured ones, and within 25% four times in five, though small ones can be far off."}, "notes": ["The gradients are for atoms at rest. Vzz is the tensor's principal value of largest size. A coupling is the size of eQVzz/h, for the isotope's tabulated quadrupole moment Q (Stone, IAEA, INDC(NDS)-0833, 2021). A site's number counts its element's sites in the structure's order.", "Our tests had no ²H. Where water or a CH₃, NH₃ or NH₄ group turns, a measured coupling is an average, and can be far smaller.", "The remaining notes are on the crystal's structure and ground state.", "In a crystal of molecules, the gap in r²SCAN+rVV10 was typically 35 to 45% narrower than by G₀W₀ in our tests."], "caution": "Some of these results are doubtful; see the notes after them.", "values": {"sites": {"C1": {"Vzz_1e21_V_per_m2": 0.96, "asymmetry": 0.88}, "C2": {"Vzz_1e21_V_per_m2": 3.02, "asymmetry": 0.15}, "C3": {"Vzz_1e21_V_per_m2": 2.69, "asymmetry": 0.19}, "C4": {"Vzz_1e21_V_per_m2": 1.93, "asymmetry": 0.69}, "C5": {"Vzz_1e21_V_per_m2": 1.22, "asymmetry": 0.62}, "C6": {"Vzz_1e21_V_per_m2": 2.36, "asymmetry": 0.69}, "C7": {"Vzz_1e21_V_per_m2": 2.57, "asymmetry": 0.18}, "C8": {"Vzz_1e21_V_per_m2": 2.98, "asymmetry": 0.06}, "C9": {"Vzz_1e21_V_per_m2": 2.72, "asymmetry": 0.46}, "C10": {"Vzz_1e21_V_per_m2": 1.69, "asymmetry": 0.69}, "C11": {"Vzz_1e21_V_per_m2": 2.95, "asymmetry": 0.2}, "C12": {"Vzz_1e21_V_per_m2": 1.85, "asymmetry": 0.77}, "C13": {"Vzz_1e21_V_per_m2": 2.58, "asymmetry": 0.61}, "C14": {"Vzz_1e21_V_per_m2": 2.4, "asymmetry": 0.71}, "C15": {"Vzz_1e21_V_per_m2": -0.98, "asymmetry": 1.0}, "C16": {"Vzz_1e21_V_per_m2": 2.99, "asymmetry": 0.18}, "C17": {"Vzz_1e21_V_per_m2": 3.03, "asymmetry": 0.14}, "C18": {"Vzz_1e21_V_per_m2": 2.67, "asymmetry": 0.22}, "C19": {"Vzz_1e21_V_per_m2": 2.5, "asymmetry": 0.23}, "C20": {"Vzz_1e21_V_per_m2": 2.92, "asymmetry": 0.08}, "H1": {"Vzz_1e21_V_per_m2": 2.88, "asymmetry": 0.06, "Vzz_axis": "towards a neighbouring C", "isotope": "2H", "quadrupole_coupling_size_MHz": 0.199, "highest_NQR_line_MHz": 0.152}, "H2": {"Vzz_1e21_V_per_m2": 2.87, "asymmetry": 0.06, "Vzz_axis": "towards a neighbouring C", "isotope": "2H", "quadrupole_coupling_size_MHz": 0.198, "highest_NQR_line_MHz": 0.151}, "H3": {"Vzz_1e21_V_per_m2": 2.86, "asymmetry": 0.06, "Vzz_axis": "towards a neighbouring C", "isotope": "2H", "quadrupole_coupling_size_MHz": 0.197, "highest_NQR_line_MHz": 0.151}, "H4": {"Vzz_1e21_V_per_m2": 2.77, "asymmetry": 0.01, "Vzz_axis": "towards a neighbouring C", "isotope": "2H", "quadrupole_coupling_size_MHz": 0.191, "highest_NQR_line_MHz": 0.144}, "H5": {"Vzz_1e21_V_per_m2": 2.92, "asymmetry": 0.09, "Vzz_axis": "towards a neighbouring C", "isotope": "2H", "quadrupole_coupling_size_MHz": 0.202, "highest_NQR_line_MHz": 0.156}, "H6": {"Vzz_1e21_V_per_m2": 2.95, "asymmetry": 0.04, "Vzz_axis": "towards a neighbouring C", "isotope": "2H", "quadrupole_coupling_size_MHz": 0.204, "highest_NQR_line_MHz": 0.155}, "H7": {"Vzz_1e21_V_per_m2": 2.78, "asymmetry": 0.0, "Vzz_axis": "towards a neighbouring C", "isotope": "2H", "quadrupole_coupling_size_MHz": 0.192, "highest_NQR_line_MHz": 0.144}, "H8": {"Vzz_1e21_V_per_m2": 2.83, "asymmetry": 0.0, "Vzz_axis": "along a (towards a neighbouring C)", "isotope": "2H", "quadrupole_coupling_size_MHz": 0.195, "highest_NQR_line_MHz": 0.147}, "H9": {"Vzz_1e21_V_per_m2": 2.89, "asymmetry": 0.05, "Vzz_axis": "towards a neighbouring C", "isotope": "2H", "quadrupole_coupling_size_MHz": 0.2, "highest_NQR_line_MHz": 0.152}, "H10": {"Vzz_1e21_V_per_m2": 2.9, "asymmetry": 0.06, "Vzz_axis": "towards a neighbouring C", "isotope": "2H", "quadrupole_coupling_size_MHz": 0.201, "highest_NQR_line_MHz": 0.153}, "H11": {"Vzz_1e21_V_per_m2": 2.85, "asymmetry": 0.06, "Vzz_axis": "towards a neighbouring C", "isotope": "2H", "quadrupole_coupling_size_MHz": 0.197, "highest_NQR_line_MHz": 0.151}, "H12": {"Vzz_1e21_V_per_m2": 2.88, "asymmetry": 0.06, "Vzz_axis": "towards a neighbouring C", "isotope": "2H", "quadrupole_coupling_size_MHz": 0.199, "highest_NQR_line_MHz": 0.152}, "H13": {"Vzz_1e21_V_per_m2": 2.9, "asymmetry": 0.08, "Vzz_axis": "towards a neighbouring C", "isotope": "2H", "quadrupole_coupling_size_MHz": 0.2, "highest_NQR_line_MHz": 0.154}, "H14": {"Vzz_1e21_V_per_m2": 2.89, "asymmetry": 0.06, "Vzz_axis": "towards a neighbouring C", "isotope": "2H", "quadrupole_coupling_size_MHz": 0.199, "highest_NQR_line_MHz": 0.153}, "H15": {"Vzz_1e21_V_per_m2": 2.88, "asymmetry": 0.07, "Vzz_axis": "towards a neighbouring C", "isotope": "2H", "quadrupole_coupling_size_MHz": 0.199, "highest_NQR_line_MHz": 0.152}, "H16": {"Vzz_1e21_V_per_m2": 2.87, "asymmetry": 0.05, "Vzz_axis": "towards a neighbouring C", "isotope": "2H", "quadrupole_coupling_size_MHz": 0.198, "highest_NQR_line_MHz": 0.151}, "H17": {"Vzz_1e21_V_per_m2": 2.98, "asymmetry": 0.05, "Vzz_axis": "towards a neighbouring C", "isotope": "2H", "quadrupole_coupling_size_MHz": 0.206, "highest_NQR_line_MHz": 0.157}, "H18": {"Vzz_1e21_V_per_m2": 2.79, "asymmetry": 0.01, "Vzz_axis": "towards a neighbouring C", "isotope": "2H", "quadrupole_coupling_size_MHz": 0.193, "highest_NQR_line_MHz": 0.145}}}, "structure": {"cell": {"a": 5.892, "b": 9.517, "c": 12.77, "alpha": 72.08, "beta": 86.2, "gamma": 79.37}, "sites": [["C", "2i", 0.0008, 0.2527, 0.4265], ["C", "2i", 0.0349, 0.8724, 0.1496], ["C", "2i", 0.0446, 0.7188, 0.1954], ["C", "2i", 0.0598, 0.4141, 0.381], ["C", "2i", 0.1258, 0.2024, 0.5384], ["C", "2i", 0.1512, 0.1496, 0.3707], ["C", "2i", 0.1891, 0.3913, 0.1305], ["C", "2i", 0.2167, 0.9391, 0.1646], ["C", "2i", 0.236, 0.6292, 0.2559], ["C", "2i", 0.25, 0.4611, 0.2989], ["C", "2i", 0.27, 0.3363, 0.0436], ["C", "2i", 0.3053, 0.395, 0.4198], ["C", "2i", 0.34, 0.3933, 0.2092], ["C", "2i", 0.3675, 0.133, 0.4038], ["C", "2i", 0.3641, 0.224, 0.4825], ["C", "2i", 0.3441, 0.7136, 0.8888], ["C", "2i", 0.4064, 0.8513, 0.2262], ["C", "2i", 0.4161, 0.6973, 0.2712], ["C", "2i", 0.425, 0.6564, 0.8027], ["C", "2i", 0.5039, 0.2823, 0.0338], ["H", "2i", 0.006, 0.4308, 0.1385], ["H", "2i", 0.0988, 0.3328, 0.8146], ["H", "2i", 0.1148, 0.0596, 0.8976], ["H", "2i", 0.066, 0.2764, 0.5888], ["H", "2i", 0.0706, 0.4966, 0.6052], ["H", "2i", 0.0953, 0.1098, 0.3076], ["H", "2i", 0.1168, 0.0864, 0.5856], ["H", "2i", 0.1837, 0.749, 0.5706], ["H", "2i", 0.1488, 0.3344, 0.9839], ["H", "2i", 0.1613, 0.7547, 0.8959], ["H", "2i", 0.2115, 0.0588, 0.1288], ["H", "2i", 0.3056, 0.6534, 0.7426], ["H", "2i", 0.3484, 0.4702, 0.4615], ["H", "2i", 0.4349, 0.3711, 0.6813], ["H", "2i", 0.4327, 0.7615, 0.0336], ["H", "2i", 0.4524, 0.097, 0.761], ["H", "2i", 0.5221, 0.0771, 0.373], ["H", "2i", 0.5125, 0.1948, 0.5363]], "relaxed_in": "r²SCAN+rVV10", "starting_structure": "a measured one from the Crystallography Open Database"}, "ground_state": {"method": "r²SCAN+rVV10", "program": "dft", "energy_above_hull_meV_per_atom": 206, "magnetic_order": "none"}, "notes_on_the_results": {"notes": ["Where the asymmetry is near 1, Vzz's sign and axis say little.", "The remaining notes are on the crystal's structure and ground state.", "Its volume ends 8% smaller than in the measured structure from which it began. The calculation leaves out thermal and zero-point expansion."]}, "run_times": {"this_property": ["r²SCAN+rVV10 single point with electric field gradients (76 atoms, 72 k-points): 33 s on 16 vCPUs (Intel Xeon)."]}}